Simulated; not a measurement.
{"material": "amorphous Si₅₈Al₁₅B₁₄Sr₁₃ oxynitride with 50% N", "nominal_atomic_percent": {"Al": 6.3, "B": 5.88, "N": 28.99, "O": 28.99, "Si": 24.37, "Sr": 5.46}, "how_its_cells_were_made": "The learned potential PET-MAD-S 1.6 cooled 6 melts of about 100 atoms (starting temperature 3900 to 4300 K) at 110 to 120 K/ps, with its pressure corrected to DFT's, to 45% of their starting temperature, and then to 300 K in a few ps. VASP, in r²SCAN+rVV10 without spin, then relaxed each glass's atoms and volume at 0 K. Springs kept the hot anions from pairing. So fast a quench leaves more disorder than a real glass has, and the composition may really crystallise or unmix.", "caution": "Some of these results are doubtful; see the notes after them.", "cell": "Number 5 of 6. One cell's values scatter about the glass's.", "atoms_in_the_cell": {"Al": 7, "B": 6, "N": 29, "O": 29, "Si": 24, "Sr": 5}, "structure": {"method": "A learned potential's quench, last relaxed in r²SCAN+rVV10 by our DFT code.", "cubic_cell_side_angstrom": 10.626, "positions_angstrom": {"Al": [[2.22, 9.89, 8.7], [4.08, 9.52, 2.94], [10.01, 8.19, 9.47], [9.03, 3.07, 6.56], [8.3, 6.76, 4.17], [0.13, 9.68, 6.42], [4.39, 1.53, 1.65]], "B": [[2.06, 0.92, 6.35], [1.15, 6.1, 0.29], [0.12, 9.35, 1.95], [2.61, 2.0, 10.16], [6.04, 7.46, 2.82], [6.53, 10.38, 3.97]], "N": [[5.47, 6.46, 3.86], [5.46, 2.29, 8.86], [4.22, 4.72, 10.31], [1.24, 4.17, 3.77], [1.79, 5.28, 1.23], [6.72, 8.29, 8.02], [0.41, 6.74, 10.09], [5.24, 10.21, 4.24], [3.79, 4.64, 2.52], [5.51, 10.21, 9.81], [10.28, 1.53, 10.57], [10.31, 4.07, 5.67], [3.27, 3.51, 5.25], [9.06, 3.69, 2.96], [7.41, 3.71, 7.41], [8.17, 2.26, 5.15], [8.4, 7.86, 10.42], [2.52, 6.8, 3.83], [6.79, 5.66, 9.48], [9.47, 9.58, 1.51], [3.3, 0.75, 5.63], [4.68, 4.21, 7.57], [5.03, 8.2, 2.17], [7.78, 10.61, 3.72], [5.55, 7.59, 10.39], [2.97, 2.5, 0.84], [9.66, 8.69, 7.66], [1.53, 10.54, 7.19], [7.51, 7.48, 2.62]], "O": [[3.62, 8.84, 8.59], [2.2, 0.67, 9.98], [0.7, 9.49, 9.72], [7.85, 10.32, 6.41], [2.79, 2.79, 9.05], [10.07, 0.14, 5.16], [7.77, 5.11, 4.82], [4.22, 10.4, 1.42], [1.91, 4.73, 6.82], [9.93, 6.15, 3.81], [5.19, 10.17, 7.05], [5.53, 2.25, 5.88], [8.06, 7.71, 5.66], [7.8, 1.2, 9.69], [0.55, 8.25, 2.64], [5.92, 1.77, 0.81], [8.91, 5.75, 8.1], [3.99, 8.42, 5.45], [2.49, 9.55, 3.64], [4.11, 1.83, 3.35], [6.25, 3.66, 3.44], [6.13, 5.33, 1.45], [8.69, 3.65, 9.87], [1.07, 10.37, 1.56], [0.8, 8.36, 5.35], [6.9, 9.7, 1.2], [9.63, 2.12, 7.89], [1.28, 2.03, 5.93], [4.03, 6.08, 6.02]], "Si": [[3.19, 4.22, 0.96], [10.17, 4.51, 3.99], [7.97, 4.64, 8.73], [2.26, 5.3, 2.98], [0.65, 0.24, 0.04], [7.79, 3.59, 4.1], [7.04, 7.43, 9.5], [1.54, 8.24, 3.92], [5.91, 2.95, 7.31], [1.4, 3.65, 5.54], [4.26, 3.53, 9.06], [4.37, 10.02, 5.68], [5.41, 4.97, 2.9], [5.21, 9.29, 8.42], [8.12, 8.62, 1.37], [4.02, 6.99, 4.67], [4.15, 2.12, 4.96], [6.17, 1.16, 9.92], [9.2, 2.07, 9.42], [3.5, 4.62, 6.46], [5.4, 9.17, 0.7], [8.09, 8.79, 6.95], [5.52, 5.85, 10.62], [8.49, 0.58, 5.13]], "Sr": [[6.45, 6.04, 6.62], [8.32, 1.28, 1.67], [8.97, 5.47, 1.05], [1.39, 1.3, 3.45], [0.06, 6.38, 6.75]]}}, "density": {"method": "The volume that VASP's r²SCAN+rVV10 gave after the learned potential's quench.", "known_error": "It was 4% from the measured density (root mean square) in 45 oxide glasses and dense films.", "g_per_cm3": 3.1}, "thermal_conductivity": {"method": "Calculated by the harmonic theory of Allen and Feldman, in r²SCAN+rVV10 without spin, by our plane-wave PAW DFT code. That relaxed the cell's atoms again at its volume, to 0.003 eV/Å, and found its force constants by perturbation theory, at 500 eV and Γ. They were interpolated to 4×4×4 wavevectors, with the long-ranged forces of the Born charges. A mode's diffusivity sums its couplings to the others by the heat flux, and we gave that sum's delta function a Gaussian's standard deviation of 1.7 meV, which is four spacings of the lower half of the modes. The modes have Bose–Einstein statistics, and the structure is frozen at every temperature. Anharmonicity, the long free paths of sound waves, any electrons' heat and a film's interfaces are left out.", "known_error": "It usually reads low, and it failed its check on films. For about 55 bulk oxide glasses at room temperature, it gave a median 0.8 of the measured value, and 0.65 to 1.1 for eight in ten. About a quarter of those were measured as diffusivities, which we multiplied by our own heat capacities. For 19 oxide and nitride films the median was 0.8 too, but that range was 0.5 to 1.6, and it predicted the changes between one laboratory's films no better than assuming none. In–Zn and In–Ga–Zn oxides read 0.45 to 0.75, and no oxide of Hf or Zr could be checked. Other temperatures are nearly unchecked, and the cold values can be much lower still, as Si₃N₄'s was at 100 K.", "at_300_k_w_per_m_k": 1.02, "along_x_y_and_z_at_300_k_w_per_m_k": [0.981, 1.03, 1.04], "by_temperature_w_per_m_k": {"100 K": 0.406, "150 K": 0.628, "200 K": 0.797, "250 K": 0.923, "300 K": 1.02, "400 K": 1.14, "500 K": 1.22, "600 K": 1.27}}, "dielectric_response": {"method": "Perturbation theory in r²SCAN+rVV10 by our DFT code, on a shifted 2×2×2 mesh, with the ions' part from the harmonic modes at Γ. One soft mode can dominate that part in a cell.", "known_error": "These weren't themselves checked against measurements. In 356 oxide cells both constants were a median 2% above those of a method in VASP, whose static constant erred by about 25% against measured oxides. That one was 1.6 to 1.8 times too high for five of nine films with much La or Zr, and only 0.4 to 0.6 of the four highest measured constants, those of Nb₂O₅, SrTa₂O₆, LaLuO₃ and a bismuth borate.", "electronic_dielectric_constant": 3.25, "static_dielectric_constant": 7.98, "mean_born_charges_e": {"Al": 2.8, "B": 1.85, "N": -2.22, "O": -1.92, "Si": 3.21, "Sr": 2.48}}, "notes_on_the_results": {"caution": ["In this cell, as last relaxed in r²SCAN+rVV10 by our DFT code, boron has only two neighbours within 2 Å at 2 of 6 sites. The learned potential's fast quench often leaves such atoms, which a real glass needn't have. In r²SCAN+rVV10, cells with them typically have a harmonic mode at 1,800 to 2,100 cm⁻¹, which cells without them lack."]}, "run_times": ["r²SCAN+rVV10 relaxation, perturbation theory with a field and Allen–Feldman sums in our DFT code (100 atoms): 441 s on 16 vCPUs (AMD EPYC)."]}